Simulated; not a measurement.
{"formula": "Sm3NiAlS7", "space_group": "P6_3", "property": "lattice thermal conductivity", "of": {"temperature_K": 300}, "method": {"name": "the phonons' Boltzmann equation with three-phonon, four-phonon and isotope scattering but none by spins, and wave-like tunnelling between branches, on forces from r²SCAN", "program": "Our DFT code, phono3py 4.13 and FourPhonon 1.3, with our own scripts for the force constants", "known_error": "In our test of r²SCAN near 300 K on 44 crystals that are bonded in three dimensions, it lay typically 13% above single crystals' measured values and 50% above polycrystals', and one in ten was off by a factor of 2. None of those was a metal or a magnet, or held hydrogen."}, "notes": ["The crystal is taken as perfectly ordered, and any mixing of its elements on one kind of site, as in a solid solution, would usually lower the conductivity, and greatly if their masses differ widely.", "The conductivity is a mean over directions, for the perfect lattice as it is at 0 K, whether or not that survives to this temperature.", "The force constants were fitted to the forces in 58 randomly displaced supercells, with Born charges found by perturbation theory in our DFT code with PBEsol+U, on the crystal as relaxed in that, with a U of 6.2 eV on Ni.", "The forces are those of the antiferromagnetic state that was calculated, at 0 K. Heat that the spins carry is left out, and so is their scattering of phonons. That scattering would lower the lattice's part, above all where the spins are disordered. In our test at 300 K, MnF₂, MnO and MnTe, and NiO and Fe₂O₃ with a U, came out at 0.7 to 1.4 times their measured conductivities, but Cr₂O₃ at 3.4 times.", "The strongest bonds set the cubic forces' share, which says little of a loosely held atom.", "The carriers' medians are weighted by the heat that each mode carries, and that of the free path needn't be the product of the other two. These medians follow whichever modes still carry the heat, so more scattering can raise them.", "Branches are counted from the lowest at each wavevector.", "The phonons' mesh has 225 wavevectors, and a listed mode's share of the heat is that of all its equivalent wavevectors together. The modes nearest Γ also stand for the longer waves that the mesh misses, so their shares, and those of the lowest frequencies, depend on the mesh.", "Tunnelling between branches is in the conductivity, and is left out of the shares of the heat and of the medians.", "The 4f levels of Sm, which scatter phonons and hold heat in a real crystal, are left out.", "An element's sites are numbered in the order in which the structure lists them.", "The heat capacity and the diffusivity too are the vibrations' alone.", "Wavevectors q are in the reciprocal axes of the conventional cell.", "Our tests of these vibrations against measurement had no crystal with a partly filled 4f shell in the core.", "The remaining notes are on the crystal's structure and ground state.", "Sm is calculated as trivalent, with its 4f electrons held in the core, so their moment and levels are left out. Its PAW file is pslibrary's, regenerated with an added f projector that was set by agreement with VASP.", "Sm's empty 4f level may really lie below the conduction band, and narrow the gap.", "r²SCAN can choose the wrong magnetic order, or give one to a crystal that really has none."], "caution": "The crystal's structure or ground state is in some doubt; see the notes after the results.", "values": {"conductivity_W_per_m_K": 1.8, "conductivity_by_axis_W_per_m_K": {"a": 1.4, "b": 1.4, "c": 2.5}, "isotopically_pure_conductivity_W_per_m_K": 1.8, "conductivity_in_100_nm_grains_W_per_m_K": 1.3, "conductivity_by_axis_within_one_100_nm_grain_W_per_m_K": {"a": 1.0, "b": 1.0, "c": 1.7}, "frequency_below_which_heat_is_carried_in_100_nm_grains_cm-1": {"50%": 45, "90%": 108}, "percent_of_heat_by_the_lowest_three_branches_in_100_nm_grains": 67, "lattice_thermal_diffusivity_mm2_per_s": 1.0, "isochoric_heat_capacity_MJ_per_m3_K": 1.77, "heat_carriers": {"median_free_path_nm": 38, "median_speed_km_per_s": 2.3, "median_lifetime_ps": 14, "percent_of_heat_capacity_that_carries_half_the_heat": 0.5}, "frequency_below_which_heat_is_carried_cm-1": {"50%": 36, "90%": 84}, "percent_of_heat_by_frequency_cm-1": {"0 to 40": 58, "40 to 60": 21, "60 to 80": 9, "80 to 100": 4, "100 to 120": 2, "120 to 140": 1, "over 140": 4}, "percent_of_heat_by_branch": {"1": 28, "2": 27, "3": 21, "4": 5, "5": 2, "6": 1, "7 to 72": 16}, "modes_that_carry_the_most_heat": [{"branch": 3, "at": "q = (0, 0, 1/9)", "equivalent_wavevectors": 2, "frequency_cm-1": 27, "speed_km_per_s": 4.5, "lifetime_ps": 62, "percent_of_heat": 8.4}, {"branch": 2, "at": "q = (1/5, 0, 1/9)", "equivalent_wavevectors": 12, "frequency_cm-1": 27, "speed_km_per_s": 2.5, "lifetime_ps": 24, "percent_of_heat": 6.3}, {"branch": 1, "at": "q = (1/5, 0, 0)", "equivalent_wavevectors": 6, "frequency_cm-1": 21, "speed_km_per_s": 2.5, "lifetime_ps": 35, "percent_of_heat": 6.1}, {"branch": 3, "at": "q = (1/5, 0, 0)", "equivalent_wavevectors": 6, "frequency_cm-1": 35, "speed_km_per_s": 3.5, "lifetime_ps": 19, "percent_of_heat": 6.0}, {"branch": 1, "at": "q = (1/5, 0, 1/9)", "equivalent_wavevectors": 12, "frequency_cm-1": 23, "speed_km_per_s": 2.2, "lifetime_ps": 28, "percent_of_heat": 5.8}, {"branch": 2, "at": "q = (1/5, 0, 0)", "equivalent_wavevectors": 6, "frequency_cm-1": 22, "speed_km_per_s": 2.7, "lifetime_ps": 30, "percent_of_heat": 5.7}, {"branch": 3, "at": "q = (1/5, 0, 1/9)", "equivalent_wavevectors": 12, "frequency_cm-1": 45, "speed_km_per_s": 3.2, "lifetime_ps": 12, "percent_of_heat": 5.2}, {"branch": 1, "at": "q = (1/5, 0, 2/9)", "equivalent_wavevectors": 12, "frequency_cm-1": 35, "speed_km_per_s": 2.5, "lifetime_ps": 17, "percent_of_heat": 3.5}], "heat_capacity_weighted_anharmonic_linewidth_percent_of_frequency": 2.0, "cubic_forces_at_classical_thermal_displacements_percent_of_harmonic": 17, "four_phonon_percent_of_heat_carrying_phonons_scattering": 4, "tunnelling_percent_of_conductivity": 11}, "structure": {"cell": {"a": 9.74, "c": 6.185}, "sites": [["Sm", "6c", 0.1554, 0.3763, 0], ["Ni", "2a", 0, 0, 0.3268], ["Al", "2b", "1/3", "2/3", 0.4242], ["S", "2b", "1/3", "2/3", 0.784], ["S", "6c", 0.0976, 0.2287, 0.5879], ["S", "6c", 0.0922, 0.5691, 0.276]], "relaxed_in": "r²SCAN", "starting_structure": "a calculated one from the Materials Project"}, "ground_state": {"method": "r²SCAN", "program": "our DFT code", "energy_above_hull_meV_per_atom": 0, "magnetic_order_without_4f_moments": "antiferromagnetic"}, "notes_on_the_results": {"notes": ["The conductivity would be 4% higher without four-phonon scattering, and unchanged in the relaxation-time approximation.", "Our own correction for the longest sound waves, which phono3py's mesh samples poorly, gives 17% of the conductivity.", "The grains' walls are taken to scatter every phonon. The conductivity in grains includes 0.19 W/(m K) of tunnelling, which was calculated again with the walls' scattering added to the modes' widths. The values by axis within one grain include tunnelling.", "Tunnelling isn't calculated again for the mean values without four-phonon scattering and with one isotope of each element, but is held at 0.19 W/(m K).", "By the fitted force constants, the lowest optical mode at Γ is 47 cm⁻¹, moving the atoms mostly perpendicular to c, with 87% of its kinetic energy on Sm and 12% on S; and the lowest mode of the waves that double the cell, at M, is 40 cm⁻¹, moving the atoms mostly perpendicular to c, with 78% of its kinetic energy on Sm and 19% on S (11% on S3). A mode can be low because its atoms are heavy, so these shares needn't show which atom is held most loosely.", "A separate calculation of its harmonic spectrum, by frozen waves, found no imaginary mode at its own wavevectors.", "The remaining notes are on the crystal's structure and ground state.", "Without a U, the gap in r²SCAN of a compound with moments on an open d shell can be several times too narrow."]}, "run_times": {"this_property": ["Drawing of randomly displaced supercells: 3 s on 4 vCPUs (AMD EPYC).", "Our DFT code, r²SCAN single point, 62 runs (spin-polarised): from 20 s (72 atoms, 4 k-points) to 4.9 min (120 atoms, 12 k-points) on 16 vCPUs (AMD EPYC), summing to 60 min.", "Our DFT code, PBEsol+U single point (24 atoms, 36 k-points, spin-polarised): 83 s on 4 vCPUs (AMD EPYC).", "Our DFT code, PBEsol+U single point (24 atoms, 96 k-points, spin-polarised): 42 s on 16 vCPUs (AMD EPYC).", "Our DFT code, PBEsol+U relaxation (24 atoms, 36 k-points, spin-polarised, 8 steps): 2.6 min on 16 vCPUs (AMD EPYC).", "Our DFT code, PBEsol+U single point with band energies, 2 runs (24 atoms, 96 k-points, spin-polarised): 58 s (bands at 41 k-points) and 76 s (bands at 59 k-points) on 16 vCPUs (AMD EPYC).", "Our DFT code, PBEsol+U DFPT permittivity and Born charges with their ground state (24 atoms, 45 k-points, 288-point k-mesh for the field's response in a reduced basis, spin-polarised): 8.6 min on 32 vCPUs (Intel Xeon).", "phono3py and FourPhonon, phonon Boltzmann transport with three-phonon scattering and randomly sampled four-phonon processes, after a fit of force constants to given forces (24 atoms, 225 three-phonon q-points): 4.8 min on 16 vCPUs (AMD EPYC).", "Together these used 24 vCPU-hours."]}}